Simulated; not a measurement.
{"formula": "La23Mg4Ni7", "space_group": "P6_3mc", "property": "Bader charges", "method": {"name": "r²SCAN, with Bader's analysis of the density", "program": "our DFT code", "known_error": "In our tests on over 100 crystals, our DFT code's and VASP's mean charges of an element differed by 0.01 e in the median, and by about 0.3 e at most, in perchlorates, where our DFT code's match a calculation with all the electrons."}, "notes": ["Sites are numbered by element in the order of the structure's list, and are given only where an element's atoms differ by 0.05 e or more.", "A Bader charge is not an oxidation state: in a salt it's usually smaller, and in an alloy it also counts how the atoms share the space.", "Our own script averages the atoms' charges, and gives any maximum of the density on a bond between two like atoms of a non-metal or metalloid to those atoms.", "Electrons between the atoms, as in an electride, count as an atom's unless the density has a maximum there."], "structure": {"cell": {"a": 10.117, "c": 22.922}, "sites": [["La", "2a", 0, 0, 0], ["La", "2b", "1/3", "2/3", 0.151], ["La", "6c", 0.1283, 0.8717, 0.1319], ["La", "6c", 0.2059, 0.7941, 0.2844], ["La", "6c", 0.2058, 0.7942, 0.7209], ["La", "6c", 0.207, 0.793, 0.4518], ["La", "6c", 0.2133, 0.7867, 0.9949], ["La", "6c", 0.4589, 0.5411, 0.8564], ["La", "6c", 0.4607, 0.5393, 0.5899], ["Mg", "2a", 0, 0, 0.2516], ["Mg", "6c", 0.1039, 0.8961, 0.8648], ["Ni", "2b", "1/3", "2/3", 0.3667], ["Ni", "6c", 0.1431, 0.8569, 0.5643], ["Ni", "6c", 0.4807, 0.5193, 0.2165]], "relaxed_in": "r²SCAN", "starting_structure": "a calculated one from the Materials Project"}, "values": {"mean_charges_e": {"La": 0.61, "Mg": -0.62, "Ni": -1.66}, "charges_of_unlike_sites_e": {"La1": 0.83, "La2": 0.73, "La3": 0.67, "La4": 0.83, "La5": 0.78, "La6": 0.68, "La7": 0.11, "La8": 0.43, "La9": 0.68}, "mean_basin_volumes_Å3": {"La": 31.1, "Mg": 29.8, "Ni": 25.9}}, "ground_state": {"method": "r²SCAN", "program": "our DFT code", "energy_above_hull_meV_per_atom": 0, "magnetic_order": "none"}, "run_times": {"this_property": ["Our DFT code, r²SCAN single point with Bader charges (68 atoms, 75 k-points): 5.8 min on 16 vCPUs (AMD EPYC)."]}}